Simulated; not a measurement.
{"formula": "K2CeTeO6", "space_group": "Fm-3m", "property": "electric field gradients and quadrupole couplings", "method": {"name": "r²SCAN", "program": "dft", "known_error": "In our tests on 74 crystals, 83 quadrupole couplings of various elements lay typically 10% from the measured ones, and within 25% four times in five, though small ones can be far off."}, "notes": ["The gradients are for atoms at rest. Vzz is the tensor's principal value of largest size. A coupling is the size of eQVzz/h, for the isotope's tabulated quadrupole moment Q (Stone, IAEA, INDC(NDS)-0833, 2021).", "Spin–orbit coupling is left out, which can move the gradients at and beside Ce and Te. In our tests it moved some heavy elements' by next to nothing, and Bi's in Bi₂Se₃ by over half.", "The remaining notes are on the crystal's structure and ground state.", "The gap in r²SCAN is typically 20 to 30% too narrow, by our tests."], "values": {"sites": {"K": {"Vzz_1e21_V_per_m2": 0.0}, "Ce": {"Vzz_1e21_V_per_m2": 0.0}, "Te": {"Vzz_1e21_V_per_m2": 0.0}, "O": {"Vzz_1e21_V_per_m2": 11.0, "asymmetry": 0.0, "Vzz_axis": "along ⟨100⟩ (towards a neighbouring Te)", "isotope": "17O", "quadrupole_coupling_size_MHz": 6.81, "highest_NQR_line_MHz": 2.04}}}, "structure": {"cell": {"a": 8.327}, "sites": [["K", "8c", 0.25, 0.25, 0.25], ["Ce", "4a", 0, 0, 0], ["Te", "4b", 0.5, 0.5, 0.5], ["O", "24e", 0.2679, 0, 0]], "relaxed_in": "r²SCAN", "starting_structure": "a calculated one from the Alexandria database"}, "ground_state": {"method": "r²SCAN", "program": "dft", "energy_above_hull_meV_per_atom": 0, "magnetic_order": "none"}, "notes_on_the_results": {"notes": ["Among the atoms of O, Vzz lies along 3 different directions.", "By Löwdin's projections, O's p orbital along the axis of Vzz holds 1.46 electrons, and the two across it 1.79 each on average. These counts move charge from anions to cations, so they compare only between sites with like neighbours, and to about 0.03 electron. In our tests such counts followed large changes of a gradient, but not always those of about 10%."]}, "run_times": {"this_property": ["r²SCAN single point with electric field gradients (10 atoms, 7×7×7 k-mesh): 9 s on 4 vCPUs (Intel Xeon).", "r²SCAN single point (10 atoms, 7×7×7 k-mesh): 9 s on 4 vCPUs (Intel Xeon).", "Together these used 72 vCPU-seconds."]}}